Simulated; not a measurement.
{"material": "AlN with B on 16.7% of the cation sites and Gd on 16.7% of the cation sites, stress-free", "series": ["AlN with 8 B on cation sites and 8 X on cation sites, in a cell of 48 formula units, stress-free: the element X changes", "AlN with n B on cation sites and n Gd on cation sites, in a cell of 48 formula units, stress-free: the number n changes", "AlN with 8 X on cation sites and 8 Gd on cation sites, in a cell of 48 formula units, stress-free: the element X changes"], "method": "Plane-wave PAW DFT in our DFT code, with static nuclei, in a neutral periodic cell of 48 formula units, Al32B8Gd8N48. Structures were searched with the learned potential PET-MAD, which also proposed the steps, and relaxed on r²SCAN+rVV10's forces at the k-point (¼, ¼, ¼). Values in r²SCAN, PBEsol and LDA are each relaxed again in that functional, on its own lattice, and HSE06's are single points on the r²SCAN+rVV10 structures. Energies, gaps and charges are taken on four k-points that include Γ, after a search for lower electronic states, which also tries spin in the main method, and in the others if the gap is narrow. A gap is between the last filled and the first empty level there, a defect's included. The smooth cutoff is centred at 570 eV, or 510 eV in HSE06. The cell's size and c/a are free, and it keeps its hexagonal or cubic shape. The cations are in one fixed quasi-random arrangement. The 4f shell of Gd is held in the core. Coordinations are Hoppe's effective ones, with their weighted bond lengths. The layered structure is the wurtzite's own cell, relaxed with each column's mean buckling held at zero, so it needn't be a minimum. Rock salt and zinc blende have a quasi-random arrangement of their own. Two cells' levels are lined up by the mean electrostatic potential at their N atoms. There is no vibrational, surface or interface energy.", "known_errors": ["The checks against measurements give mean differences, for r²SCAN+rVV10 unless another method is named. Our marks were set beforehand. A value's is in brackets, and changes between compositions or stresses have to be within 50% of their size, with 80% going the right way.", "The lattice constant a, against AlScN and GaScN films: 0.8% off on 13 values (mark 1%); the changes are 31% off; 9 of 9 go the right way. This met our marks.", "The ratio c/a, against AlScN, AlBN, GaScN and ZnMgO films: 0.9% off on 20 values (mark 1.5%); the changes are 33% off; 12 of 12 go the right way. This met our marks.", "The HSE06 gap, against AlScN, AlBN, AlYN and ZnMgO films: 12% off on 13 values (mark 10%); the changes are 39% off; 7 of 8 go the right way. This missed our marks.", "The dopant's share past which rock salt is lower than wurtzite, against where it first appears in films: 33% off on 4 values (mark 25%). This missed our marks. It's 49% against 35 to 40% in AlScN, 37% against 58% in ZnMgO, and 19% against 30% in AlCrN.", "Other dopants weren't checked, nor the effects of vacancies or strain.", "VASP's r²SCAN+rVV10 differs by 1% on 7 energies (of 339 meV per formula unit on average).", "In undoped crystals, on 33 energies (of 350 meV per formula unit on average), the differences from the RPA are 3% for r²SCAN+rVV10, 5% for r²SCAN, 9% for PBEsol, 6% for LDA and 4% for HSE06.", "A doped cell's stress-free phases are searched twice, the second time harder. So a lower form may remain.", "Another quasi-random arrangement of the dopants changed 36 energies between phases by 5% on average, and 27 meV per formula unit at most."], "energy_over_the_wurtzite_phase_meV_per_formula_unit": {"zinc blende": {"r²SCAN+rVV10": 56.6, "r²SCAN": 59.9, "PBEsol": 50.2, "LDA": 47.4, "HSE06": 63.7, "methods_agree_on_the_sign": "yes"}}, "lowest_of_these": {"r²SCAN+rVV10": "wurtzite", "r²SCAN": "wurtzite", "PBEsol": "wurtzite", "LDA": "wurtzite", "HSE06": "wurtzite"}, "changes": {"from": "AlN, stress-free", "the zinc blende phase's energy over the wurtzite phase's, in meV per formula unit": {"r²SCAN+rVV10": 8.7, "r²SCAN": 11.6, "PBEsol": 5.7, "LDA": 2.3, "HSE06": 11.4, "methods_agree_on_the_sign": "yes"}, "the wurtzite phase's gap, in eV": {"r²SCAN+rVV10": -2.25, "r²SCAN": -2.28, "PBEsol": -1.91, "LDA": -2.17, "HSE06": -2.25, "methods_agree_on_the_sign": "yes"}, "the wurtzite phase's last filled and first empty levels, in eV": {"HSE06": [1.02, -1.23]}}, "phases": {"wurtzite": {"search": "PET-MAD relaxed 59 starts, of which 59 kept this phase, and r²SCAN+rVV10 refined 2.", "r²SCAN+rVV10": {"a_A": 3.226, "c_A": 4.894, "c_over_a": 1.517, "mean_u": 0.3846, "least_and_most_buckling_of_a_column_A": [0.02, 0.87], "volume_per_cation_site_A3": 22.05, "by_element": {"Al": {"coordination": 3.9, "bond_A": 1.898, "bader_charge_e": 2.49}, "B": {"coordination": 3.0, "bond_A": 1.515, "bader_charge_e": 2.25}, "Gd": {"coordination": 4.3, "bond_A": 2.272, "bader_charge_e": 1.89}, "N": {"coordination": 2.6, "bond_A": 1.75, "bader_charge_e": -2.35}}}, "r²SCAN": {"a_A": 3.233, "c_A": 4.901}, "PBEsol": {"a_A": 3.23, "c_A": 4.888}, "LDA": {"a_A": 3.202, "c_A": 4.851}, "gap_eV": {"r²SCAN+rVV10": 2.64, "r²SCAN": 2.62, "PBEsol": 2.2, "LDA": 2.25, "HSE06": 3.38}}, "layered hexagonal (held flat)": {"not_found": "In r²SCAN+rVV10 it distorted past our own limit of 0.40 Å rms. It ended 0.41 Å rms from that lattice's sites. That end lies at +277.6 meV per formula unit from the wurtzite phase."}, "rock salt": {"search": "PET-MAD relaxed 27 starts, of which 0 kept this phase, and r²SCAN+rVV10 refined 2.", "not_found": "In r²SCAN+rVV10 it distorted past our own limit of 0.40 Å rms. It ended 0.70 Å rms from that lattice's sites. That end lies at +261.2 meV per formula unit from the wurtzite phase."}, "zinc blende": {"search": "PET-MAD relaxed 67 starts, of which 67 kept this phase, and r²SCAN+rVV10 refined 4.", "r²SCAN+rVV10": {"a_A": 4.432, "volume_per_cation_site_A3": 21.76, "by_element": {"Al": {"coordination": 3.9, "bond_A": 1.901, "bader_charge_e": 2.48}, "Gd": {"coordination": 4.2, "bond_A": 2.275, "bader_charge_e": 1.88}, "B": {"coordination": 3.2, "bond_A": 1.539, "bader_charge_e": 2.21}, "N": {"coordination": 2.6, "bond_A": 1.757, "bader_charge_e": -2.34}}}, "r²SCAN": {"a_A": 4.44}, "PBEsol": {"a_A": 4.433}, "LDA": {"a_A": 4.391}, "gap_eV": {"r²SCAN+rVV10": 2.24, "r²SCAN": 2.25, "PBEsol": 1.8, "LDA": 1.83, "HSE06": 2.91}, "last_filled_and_first_empty_levels'_shifts_from_the_wurtzite_phase_eV": {"HSE06": [0.13, -0.33]}}}, "r²SCAN+rVV10_structure_of_the_wurtzite_phase": {"cell_A": [[9.677, 0.0, 0.0], [0.0, 11.174, 0.0], [0.0, 0.0, 9.789]], "fractional_positions": {"Al": "0.9916 0.0179 0.9976; 0.1706 0.2269 0.9913; 0.9959 0.1629 0.2419; 0.9863 0.0115 0.4939; 0.1427 0.2524 0.4794; 0.9915 0.1767 0.7407; 0.1858 0.4061 0.7531; 0.0062 0.6804 0.2529; 0.1694 0.9487 0.2463; 0.9949 0.4977 0.5200; 0.9870 0.6815 0.7545; 0.1498 0.9451 0.7493; 0.3272 0.1622 0.2466; 0.5060 0.3901 0.2620; 0.4983 0.2224 0.5138; 0.3442 0.4815 0.0041; 0.5015 0.7681 0.9753; 0.4965 0.9274 0.2295; 0.5069 0.7456 0.5140; 0.4757 0.9141 0.7408; 0.8287 0.2399 0.9959; 0.6671 0.1552 0.2493; 0.6681 0.9804 0.4925; 0.8169 0.2398 0.5080; 0.6639 0.1349 0.7509; 0.8112 0.4011 0.7451; 0.6691 0.5023 0.0032; 0.8419 0.9130 0.2291; 0.6606 0.4910 0.5222; 0.8287 0.7460 0.5082; 0.6739 0.6700 0.7569; 0.8247 0.9183 0.7609", "B": "0.1756 0.4517 0.2614; 0.3136 0.0007 0.9785; 0.2774 0.0498 0.5160; 0.3641 0.1259 0.7571; 0.5129 0.4708 0.7850; 0.3916 0.6395 0.7877; 0.7207 0.0177 0.0160; 0.8330 0.7168 0.0141", "Gd": "0.0131 0.4896 0.9712; 0.1738 0.7718 0.9716; 0.1701 0.7729 0.4989; 0.4944 0.2389 0.9725; 0.3228 0.6634 0.2249; 0.3342 0.4792 0.5010; 0.8637 0.4187 0.2630; 0.6563 0.6814 0.2519", "N": "0.9953 0.0051 0.1882; 0.1624 0.2249 0.1813; 0.9784 0.1714 0.4347; 0.1286 0.4118 0.4027; 0.9809 0.0113 0.6876; 0.1353 0.2711 0.6649; 0.9955 0.1791 0.9328; 0.2119 0.3839 0.9344; 0.0769 0.5311 0.1893; 0.1479 0.7862 0.2360; 0.9753 0.6515 0.4424; 0.1744 0.9753 0.4451; 0.0183 0.5099 0.7142; 0.1400 0.7779 0.7295; 0.9573 0.6820 0.9425; 0.1595 0.9617 0.9402; 0.3334 0.0086 0.1613; 0.5004 0.2326 0.2061; 0.3215 0.1633 0.4476; 0.5275 0.3846 0.4539; 0.3130 0.0210 0.6657; 0.4836 0.1969 0.7101; 0.3169 0.1291 0.9045; 0.5125 0.4379 0.9266; 0.3259 0.4551 0.2110; 0.4882 0.7782 0.1570; 0.3570 0.6656 0.4464; 0.5277 0.8905 0.4195; 0.3766 0.5155 0.7240; 0.4889 0.7354 0.7206; 0.3624 0.6453 0.9346; 0.4187 0.9112 0.9179; 0.6779 0.9983 0.1657; 0.8284 0.2349 0.1876; 0.6643 0.1466 0.4454; 0.8287 0.4115 0.4952; 0.6548 0.9763 0.6878; 0.8107 0.2375 0.6986; 0.6865 0.1318 0.9449; 0.8093 0.3998 0.9421; 0.6493 0.4862 0.1919; 0.8524 0.7495 0.1631; 0.6664 0.6546 0.4838; 0.8418 0.9050 0.4299; 0.6484 0.4981 0.7165; 0.8265 0.7568 0.6972; 0.6877 0.6758 0.9573; 0.8241 0.9411 0.9511"}}, "notes_on_the_results": {"doubts": ["In the r²SCAN+rVV10 relaxation's own k-point and electronic state, the zinc blende phase lies at 54.5 meV per formula unit, and not 56.6."]}, "run_times": ["one phase's search with PET-MAD, and its r²SCAN+rVV10 relaxations in our DFT code, 6 runs (96 atoms): 140 to 703 s each on 8 vCPUs (AMD EPYC 9755, Intel Xeon).", "one route's r²SCAN+rVV10 relaxations and elastic bands in our DFT code, with starts and steps from PET-MAD (96 atoms): 478 s on 8 vCPUs (AMD EPYC 9755).", "r²SCAN+rVV10 single points in our DFT code, with a search for lower electronic states and Bader charges (96 atoms): 390 s on 8 vCPUs (AMD EPYC 9755).", "the phases, bands and saddle relaxed again in r²SCAN, in our DFT code, with steps from PET-MAD (96 atoms): 100 s on 8 vCPUs (AMD EPYC 9755).", "r²SCAN single points in our DFT code, with a search for lower electronic states (96 atoms): 79 s on 8 vCPUs (AMD EPYC 9755).", "the phases, bands and saddle relaxed again in PBEsol, in our DFT code, with steps from PET-MAD (96 atoms): 73 s on 8 vCPUs (AMD EPYC 9755).", "PBEsol single points in our DFT code, with a search for lower electronic states (96 atoms): 55 s on 8 vCPUs (AMD EPYC 9755).", "the phases, bands and saddle relaxed again in LDA, in our DFT code, with steps from PET-MAD (96 atoms): 106 s on 8 vCPUs (AMD EPYC 9755).", "LDA single points in our DFT code, with a search for lower electronic states (96 atoms): 52 s on 8 vCPUs (AMD EPYC 9755).", "HSE06 single points in our DFT code, with a search for lower electronic states (96 atoms): 15 s on one H100."]}